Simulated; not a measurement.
{"formula": "Rh2Pd3Pt3", "space_group": "Pmmm", "property": "electric field gradients and quadrupole couplings", "method": {"name": "r²SCAN", "program": "our DFT code", "known_error": "These runs use our DFT code's usual PAW data, as the ground state did."}, "notes": ["The gradients are for atoms at rest. Vzz is the tensor's principal value of largest size. A coupling is the size of eQVzz/h, for the isotope's tabulated quadrupole moment Q (Stone, IAEA, INDC(NDS)-0833, 2021). A site's number counts its element's sites in the structure's order.", "Spin–orbit coupling is left out, which can move the gradients at and beside Pt. In our tests it moved some heavy elements' by next to nothing, and Bi's in Bi₂Se₃ by over half.", "The gradients are those of the magnetic state, whose order, uneven filling of the orbitals or slight distortion can give a site a gradient or an asymmetry that the structure's symmetry forbids. Where it makes a site's atoms differ, the largest is given. An NQR line leaves out the hyperfine field of that order, which would split it.", "The remaining notes are on the crystal's structure and ground state.", "The magnetic orders were compared without spin–orbit coupling, which is strong on Rh, and can change which is lowest.", "r²SCAN can give a metal moments that are too large, or that the real one lacks, and can choose the wrong order."], "caution": "Some of these results are doubtful; see the notes after them.", "structure": {"cell": {"a": 3.915, "b": 3.899, "c": 7.774}, "sites": [["Rh", "2q", 0, 0, 0.2501], ["Pd", "1b", 0.5, 0, 0], ["Pd", "2t", 0.5, 0.5, 0.2492], ["Pt", "1d", 0.5, 0, 0.5], ["Pt", "1e", 0, 0.5, 0], ["Pt", "1g", 0, 0.5, 0.5]], "relaxed_in": "r²SCAN", "starting_structure": "a calculated one from the Alexandria database"}, "values": {"sites": {"Rh": {"Vzz_1e21_V_per_m2": -0.59, "asymmetry": 0.71}, "Pd1": {"Vzz_1e21_V_per_m2": -1.27, "asymmetry": 0.66, "isotope": "105Pd", "quadrupole_coupling_size_MHz": 20.2, "highest_NQR_line_MHz": 5.65}, "Pd2": {"Vzz_1e21_V_per_m2": 0.21, "asymmetry": 0.11, "isotope": "105Pd", "quadrupole_coupling_size_MHz": 3.4, "highest_NQR_line_MHz": 1.02}, "Pt1": {"Vzz_1e21_V_per_m2": 0.39, "asymmetry": 0.59, "Vzz_axis": "along b"}, "Pt2": {"Vzz_1e21_V_per_m2": -2.5, "asymmetry": 0.01, "Vzz_axis": "along a"}, "Pt3": {"Vzz_1e21_V_per_m2": -1.28, "asymmetry": 0.43, "Vzz_axis": "along a"}}}, "ground_state": {"method": "r²SCAN", "program": "our DFT code", "energy_above_hull_meV_per_atom": 49, "magnetic_order": "ferromagnetic"}, "notes_on_the_results": {"notes": ["At Pt1, a coarser mesh of k-points changes the gradient by 22%.", "At Pt3, a coarser mesh of k-points changes the gradient by 6%.", "By Löwdin's projections in our DFT code, Pt1's d orbitals hold 8.91 electrons, and dxy + dx²−y² − (dxz + dyz)/2 − dz² is −0.01, with z along the axis of Vzz; Pt2's d orbitals hold 8.93 electrons, and dxy + dx²−y² − (dxz + dyz)/2 − dz² is −0.04, with z along the axis of Vzz; Pt3's d orbitals hold 8.92 electrons, and dxy + dx²−y² − (dxz + dyz)/2 − dz² is −0.01, with z along the axis of Vzz. These counts move charge from anions to cations, so they compare only between sites with like neighbours, and to about 0.03 electron. A positive imbalance makes Vzz more positive, but uneven p orbitals, which aren't counted, often outweigh it.", "The gradient at Pd1, Pd2, Pt1, Pt2 and Pt3 is what is left of large parts that cancel. In our repeats of gradients over 0.3 × 10²¹ V/m² that passed our other checks, our DFT code's and VASP's sizes differed by over a quarter at 3 of 36 sites of Pd.", "At Rh, Pd1 and Pd2, a coarser mesh of k-points may change the gradient by up to a quarter, or by 0.04 × 10²¹ V/m² where it is small.", "We haven't compared a gradient at Pt1, Pt2 and Pt3 with measurement, so the known error doesn't cover it."]}, "run_times": {"this_property": ["Our DFT code, r²SCAN single point with electric field gradients (8 atoms, 3,328 k-points, spin-polarised): 2.0 min on 16 vCPUs (Intel Xeon).", "Our DFT code, r²SCAN single point with electric field gradients on a coarser k-mesh as a check (8 atoms, 1,568 k-points, spin-polarised): 1.8 min on 16 vCPUs (Intel Xeon).", "Our DFT code, r²SCAN single point (8 atoms, 800 k-points, spin-polarised): 54 s on 16 vCPUs (Intel Xeon).", "Together these used 76 vCPU-minutes."]}}